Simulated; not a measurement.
{"formula": "CaTe", "space_group": "Fm-3m", "property": "the gap in a hybrid whose exact exchange follows the crystal's screening at every distance", "method": {"name": "a range-separated dielectric-dependent hybrid, starting from the crystal as relaxed in r²SCAN+rVV10", "program": "dft", "run_in": "DD-RSH-CAM with spin–orbit coupling", "in_general": "DD-RSH-CAM (Chen et al., 2018, Phys. Rev. Materials 2, 073803) has full exact exchange at short range, and at long range a share 1/ε∞, by r²SCAN. Elements beyond Ni bring spin–orbit coupling, except beside some lanthanides. Zero-point motion is omitted. On 37 semiconductors without O or Cu, at measured cells, its mean error was 0.16 eV, and plain HSE06's 0.22. Many oxides' gaps are 0.5 to 1 eV too wide. The DFT code gives the permittivity, the screening and the levels. Our own scripts fit the range, and find the band edges, taking levels between the k-mesh's points from a like hybrid of shorter range."}, "notes": ["The share at long range is the inverse of the electronic permittivity, which by perturbation theory in r²SCAN is 5.92."], "structure": {"cell": {"a": 6.348}, "sites": [["Ca", "4a", 0, 0, 0], ["Te", "4b", 0.5, 0.5, 0.5]], "relaxed_in": "r²SCAN+rVV10", "starting_structure": "a measured one from the Crystallography Open Database"}, "values": {"band_gap_by_DD-RSH-CAM_in_eV": 2.43, "excess_of_the_least_direct_gap_over_the_band_gap_by_DD-RSH-CAM_in_eV": 1.3, "electronic_permittivity_by_r²SCAN": 5.92, "inverse_range_of_the_screening_in_Å⁻¹": 1.18}, "notes_on_the_results": {"notes": ["The DFT code calculated the crystal as relaxed in r²SCAN+rVV10, with no atom moved, and made its orbitals self-consistent in the dielectric-dependent hybrid DD-RSH-CAM. Here its share of exact exchange falls from 100% at short range to 16.9% at long range, and the rest is PBE's. The share is half way down when two electrons are 0.40 Å apart.", "The inverse range, μ = 1.18 Å⁻¹, is fitted to the screening, as calculated at 282 wavevectors in the random-phase approximation on r²SCAN's bands.", "Band gap in DD-RSH-CAM, with spin–orbit coupling: 2.43 eV, indirect, from Γ to X. The least direct gap is 3.73 eV, at X. Without the coupling the band gap is 2.73 eV."]}, "run_times": {"this_calculation": ["r²SCAN DFPT permittivity and Born charges with their ground state (2 atoms, 5×5×5 k-mesh, 6×6×6 k-mesh for the field's response in a reduced basis): 17 s on 4 vCPUs (AMD EPYC).", "RPA@r²SCAN dielectric matrix at one q-point with its ground state (2 atoms, 2×2×2 k-mesh, 574 empty bands, 150 eV screening cutoff): 2 s on 4 vCPUs (AMD EPYC).", "DD-RSH-CAM single point (2 atoms, 5×5×5 k-mesh): 6 s on 16 vCPUs (AMD EPYC).", "DD-RSH-CAM's screened stand-in single point with band energies (2 atoms, 5×5×5 k-mesh, bands at 1 k-point): 5 s on 16 vCPUs (AMD EPYC).", "r²SCAN+SOC single point with band energies (2 atoms, 5×5×5 k-mesh, with a search for the band edges over many further k-points): 6 s on 4 vCPUs (AMD EPYC).", "DD-RSH-CAM+SOC single point (2 atoms, 5×5×5 k-mesh): 16 s on 16 vCPUs (Intel Xeon).", "DD-RSH-CAM's screened stand-in+SOC single point with band energies (2 atoms, 5×5×5 k-mesh, bands at 1 k-point): 41 s on 16 vCPUs (Intel Xeon).", "Together these used 20 vCPU-minutes."]}}